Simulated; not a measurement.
{"formula": "Fe3Ir", "space_group": "Fm-3m", "property": "plasma frequency and Fermi velocity", "method": {"name": "r²SCAN", "program": "The DFT code and BoltzTraP2 26.3.1", "known_error": "In our tests on 28 metals, its plasma frequencies missed the measured ones by 13% in the median and were mostly too high, most of all in the magnets Fe and FeSn, at 1.7 and 2.6 times the measured."}, "notes": ["BoltzTraP2 interpolated the bands from 145 irreducible k-points. The sums over the Fermi surface are at 300 K, without spin–orbit coupling. The plasma frequency is Drude's, unscreened. All electrons are taken to have one mean free path λ, which isn't calculated. Correlations that make electrons heavier are left out.", "These are the figures of the magnetic order that is given, and can change much with that order.", "The remaining notes are on the crystal's structure and ground state.", "r²SCAN puts the magnetic metals Cr, Fe and Co too low in energy beside many of their compounds, so one that has been made can seem unstable, most of all where that element is among its competing phases.", "The magnetic orders were compared without spin–orbit coupling, which is strong on Ir, and can change which is lowest.", "r²SCAN can give a metal moments that are too large, or that the real one lacks, and can choose the wrong order."], "structure": {"cell": {"a": 5.882}, "sites": [["Fe", "4a", 0, 0, 0], ["Fe", "8c", 0.25, 0.25, 0.25], ["Ir", "4b", 0.5, 0.5, 0.5]], "relaxed_in": "r²SCAN", "starting_structure": "a calculated one from the Alexandria database"}, "values": {"plasma_frequency_eV": 5.58, "rms_fermi_velocity_1e5_m_per_s": 7.27, "resistivity_times_mean_free_path_1e-16_ohm_m2": 12.8, "spin_polarisation_of_current_percent": 39}, "ground_state": {"method": "r²SCAN", "program": "dft", "energy_above_hull_meV_per_atom": 7, "magnetic_order": "ferromagnetic"}, "notes_on_the_results": {"notes": ["The mean plasma frequency is 4.66 eV for the majority spin and 3.07 eV for the minority spin, which add in squares. In these sums the two spins have 0.11 and 0.17 states per eV and atom, with root-mean-square velocities of 9.65 and 5.14 × 10⁵ m/s. With one relaxation time, the current's spin polarisation is 39%, in favour of the majority spin.", "The remaining notes are on the crystal's structure and ground state.", "The crystal lies 7 meV per atom above another structure of this formula, one built by analogy with a form of Fe₃Co, in space group P4/mmm."]}, "run_times": {"this_property": ["r²SCAN single point with band energies, 3 runs (4 atoms, 16×16×16 k-mesh, spin-polarised): from 12 s (bands at 145 k-points) to 14 s (bands at 320 k-points) on 4 vCPUs (AMD EPYC), summing to 39 s.", "BoltzTraP2, band interpolation and Boltzmann transport, 2 runs (4 atoms): 16 s (12 bands, 145 irreducible k-points) and 18 s (11 bands, 56 irreducible k-points) on 4 vCPUs (AMD EPYC).", "Together these used 4.9 vCPU-minutes."]}}